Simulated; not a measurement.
{"formula": "TiNiCuIn", "space_group": "F-43m", "property": "surface energy and work function", "of": {"face": "(1 0 0)", "terminations": ["half a plane of NiCu, with TiIn at 1.53 Å beneath it as cut", "half a plane of NiCu, with TiIn at 1.53 Å beneath it as cut"]}, "method": {"name": "r²SCAN on a slab", "program": "dft", "known_error": "In our r²SCAN tests, work functions were 0.2 eV too low on average and up to 0.7 (37 faces of 16 crystals), and five elements' mean surface energies within 21% of measurement; compounds' are untested."}, "notes": ["The slab has no spin, so any moment that Ni would take up at the face is left out.", "The surface stress is rough: in our test on one face of a metal, it went from 0.8 to 1.9 N/m with the mesh and the thickness.", "The cut leaves half of one plane on each side, and a face that ends in a whole plane can have very different values.", "The cut breaks 21.3 Ni–Cu (3.06 Å), 10.7 Cu–In (2.65 Å), 10.7 Ni–In (2.65 Å), 10.7 Ti–Cu (2.65 Å), 10.7 Ti–In (3.06 Å) and 10.7 Ti–Ni (2.65 Å) bonds per nm², for the two new faces together.", "The slab's two sides end in the same planes, but their atoms may lie differently, so its energy and stress are their means, and any pair of numbers has one for each.", "The slab is bare and stoichiometric. A learned potential (PET-OMat) chose its cut and starting positions, from which r²SCAN relaxed it, with its middle held. A reconstruction may have been missed, and no other thickness was tried."], "structure": {"cell": {"a": 6.126}, "sites": [["Ti", "4a", 0, 0, 0], ["Ni", "4c", 0.25, 0.25, 0.25], ["Cu", "4d", 0.75, 0.75, 0.75], ["In", "4b", 0.5, 0.5, 0.5]], "relaxed_in": "r²SCAN", "starting_structure": "a calculated one from the Open Quantum Materials Database", "slab": {"atoms": 40, "thickness_A": 15.3, "surface_cell": {"a": 4.33, "b": 8.66, "gamma": 90.0}}}, "values": {"mean_surface_energy_J_per_m2": 2.04, "work_function_eV": [4.44, 4.45], "mean_tensile_surface_stress_averaged_over_directions_N_per_m": 2.0, "outer_atoms_move_out_from_slab_middle_A": [{"Cu": -0.08, "Ni": -0.2}, {"Ni": -0.34, "Cu": -0.06}]}, "ground_state": {"method": "r²SCAN", "program": "dft", "energy_above_hull_meV_per_atom": 12, "magnetic_order": "none"}, "notes_on_the_results": {"notes": ["Another cut of this face gives 2.02 J/m², as the mean of its two sides.", "Another cut of this face gives 2.09 J/m²."]}, "run_times": {"this_property": ["The learned potential PET-OMat, first guess at the structure, which DFT may not use (4 atoms): 9 s on 4 vCPUs (AMD EPYC).", "The learned potential PET-OMat, screening and relaxations of candidate slabs, 3 runs (at most 112 atoms): from 36 s (1 face) to 1.7 min (8 faces) on 16 vCPUs (AMD EPYC), summing to 3.1 min.", "r²SCAN relaxation in a fixed cell, 6 runs (cell with vacuum): from 24 s (16 atoms, 81 k-points, 4 steps) to 3.4 min (40 atoms, 45 k-points, 6 steps) on 16 vCPUs (Intel Xeon), summing to 11 min.", "r²SCAN single point, 7 runs: from 41 s (20 atoms, 169 k-points, cell with vacuum) to 3.2 min (40 atoms, 91 k-points, cell with vacuum) on 16 vCPUs (Intel Xeon), summing to 13 min.", "r²SCAN single point, 5 runs: from 53 s (16 atoms, 169 k-points, cell with vacuum) to 2.0 min (4 atoms, 3,510 k-points) on 4 vCPUs (Intel Xeon), summing to 6.5 min.", "Together these used 7.8 vCPU-hours.", "These runs were for 6 cuts of its faces together."]}}